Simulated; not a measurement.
{"formula": "Ba2SmCu3O6", "space_group": "P4/mmm", "property": "surface energy and work function", "of": {"face": "(1 0 3)", "termination": "O, with O at 0.21 Å and O at 0.91 Å beneath it as cut"}, "method": {"name": "r²SCAN on a slab", "program": "our DFT code", "known_error": "In our r²SCAN tests on four faces of Fe and Ni, work functions were 0.25 to 1.0 eV too low, and Fe's mean surface energy matched measurement; other magnets' are untested."}, "notes": ["The slab was started in the crystal's magnetic order, and no other was tried at the face.", "The surface stress is rough: in our test on one face of a metal, it went from 0.8 to 1.9 N/m with the mesh and the thickness.", "The moments are sizes, for each element's outermost atoms, however deep those lie. Each is within a sphere whose radius is about 0.4 of its atom's shortest bond, so a change in that bond at the face changes the value by that alone.", "The cut breaks 15.5 Ba–O (2.78 to 2.91 Å), 6.2 Cu–O (1.94 to 2.49 Å) and 3.1 Sm–O (2.44 Å) bonds per nm², for the two new faces together.", "The slab is bare and stoichiometric. A learned potential (PET-OMat) chose its cut and starting positions, from which r²SCAN relaxed it. A reconstruction may have been missed, and no other thickness was tried.", "The remaining notes are on the crystal's structure and ground state.", "Sm is calculated as trivalent, with its 4f electrons held in the core, so their moment and levels are left out. Its PAW file is pslibrary's, regenerated with an added f projector that was set by agreement with VASP.", "r²SCAN can choose the wrong magnetic order, or give one to a crystal that really has none."], "caution": "The crystal's structure or ground state is in some doubt; see the notes after the results.", "structure": {"cell": {"a": 3.871, "c": 11.91}, "sites": [["Ba", "2g", 0, 0, 0.3079], ["Sm", "1a", 0, 0, 0], ["Cu", "1d", 0.5, 0.5, 0.5], ["Cu", "2h", 0.5, 0.5, 0.1403], ["O", "2h", 0.5, 0.5, 0.3491], ["O", "4i", 0, 0.5, 0.1254]], "relaxed_in": "r²SCAN", "starting_structure": "a calculated one from the Materials Project", "slab": {"atoms": 96, "thickness_A": 11.1, "surface_cell": {"a": 7.74, "b": 17.08, "gamma": 76.9}}}, "values": {"surface_energy_J_per_m2": 0.91, "work_function_eV": 4.13, "tensile_surface_stress_averaged_over_directions_N_per_m": 0.4, "outer_atoms_move_out_from_slab_middle_A": {"O": -0.56}, "moment_within_spheres_of_topmost_atoms_μB": {"Cu": 0.35}, "their_moment_within_spheres_in_the_crystal_μB": {"Cu": 0.5}}, "ground_state": {"method": "r²SCAN", "program": "our DFT code", "energy_above_hull_meV_per_atom": 0, "magnetic_order_without_4f_moments": "antiferromagnetic"}, "notes_on_the_results": {"notes": ["The remaining notes are on the crystal's structure and ground state.", "Without a U, the gap in r²SCAN of a compound with moments on an open d shell can be several times too narrow."]}, "run_times": {"this_property": ["The learned potential PET-OMat, first guess at the structure, which DFT may not use (24 atoms): 13 s on 4 vCPUs (AMD EPYC).", "The learned potential PET-OMat, screening and relaxations of candidate slabs, 4 runs: from 73 s (at most 96 atoms, 1 face) to 4.0 min (at most 135 atoms, 1 face) on 16 vCPUs, summing to 9.4 min.", "Our DFT code, r²SCAN relaxation in a fixed cell, 4 runs (spin-polarised, cell with vacuum): from 87 s (24 atoms, 49 k-points, 5 steps) to 18 min (72 atoms, 20 k-points, 10 steps) on 16 vCPUs (Intel Xeon), summing to 35 min.", "Our DFT code, r²SCAN single point, 6 runs (spin-polarised): from 97 s (24 atoms, 600 k-points) to 10 min (72 atoms, 35 k-points, cell with vacuum) on 16 vCPUs, summing to 29 min.", "Together these used 20 vCPU-hours.", "These runs were for 3 cuts of its faces together."]}}